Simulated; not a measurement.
{"formula": "C8H16Cu4I4S4", "space_group": "P4/n", "property": "orbital make-up of the electronic states", "method": {"name": "r²SCAN+rVV10, with Löwdin's projections of the states", "program": "our DFT code", "known_error": "In our tests on 61 crystals, our DFT code and VASP agreed within 0.05 eV on a centre and 1 point on a share nine times in ten, but another choice of orbitals often changes a share by 10 to 60% of itself, and typically moves a centre by 0.1 eV, or by 0.3 for an early metal's d and 0.7 for a metal's p."}, "notes": ["Our DFT code projects the states on free atoms' orbitals, made orthogonal by Löwdin's method, and our own script averages over energy, so counts and shares are approximate.", "A shell's centre is the mean energy of the middle 80% of its filled states, over all its element's atoms, and its marks are the means around their 10% and 90% points. Its count includes its share of the bonds, so a formally empty shell has one too.", "Energies are from the valence-band top, and states are counted down to −12 eV, or −17 for C 2p, S 3p and I 5p. A shell may have gaps between its marks, so its centre is a mean and needn't be a level. Weight in a distant band can pull a mark far out, and the centre too.", "The shares of the highest filled and the lowest empty state are means over any states that are degenerate with them. Those within 0.3 eV can differ, since a flatter band nearby can outweigh that state.", "These states are calculated without spin–orbit coupling, which would split I 5p.", "The remaining notes are on the crystal's structure and ground state.", "r²SCAN binds monovalent Cu in halides too weakly against divalent Cu and the metal, by 0.3 to 0.5 eV for each Cu atom in our tests against measurement. So it makes the real CuCl, CuBr and CuI unstable, and halides with less Cu too stable.", "r²SCAN+rVV10 puts Cu's and Ag's filled d levels too high, so such a compound's gap is typically 0.6 to 1.1 eV too narrow, and can close."], "caution": "Some of these results are doubtful; see the notes after them.", "values": {"filled_shells": {"Cu 3d": {"electrons_per_atom": 9.8, "centre_eV": -1.66, "lower_mark_eV": -3.3, "upper_mark_eV": -0.5}, "C 2p": {"electrons_per_atom": 3.2, "centre_eV": null, "lower_mark_eV": null, "upper_mark_eV": -4.0}, "H 1s": {"electrons_per_atom": 0.6, "centre_eV": -6.4, "lower_mark_eV": -10.4, "upper_mark_eV": -4.0}, "S 3p": {"electrons_per_atom": 4.1, "centre_eV": null, "lower_mark_eV": null, "upper_mark_eV": -1.3}, "I 5p": {"electrons_per_atom": 5.5, "centre_eV": -2.34, "lower_mark_eV": -4.2, "upper_mark_eV": -0.5}}, "shares_within_0.3_eV_of_the_valence_band_top_percent": {"Cu 3d": 53, "I 5p": 29, "S 3p": 15, "C 2p": 1, "H 1s": 1, "the rest": 2}, "shares_within_0.3_eV_of_the_conduction_band_bottom_percent": {"I 5p": 32, "Cu 3d": 9, "H 1s": 2, "C 2p": 1, "the rest": 55}, "shares_of_the_highest_filled_state_percent": {"Cu 3d": 40, "I 5p": 37, "S 3p": 19, "C 2p": 1, "H 1s": 1, "the rest": 2}, "shares_of_the_lowest_empty_state_percent": {"I 5p": 30, "Cu 3d": 9, "H 1s": 3, "C 2p": 2, "the rest": 56}}, "structure": {"origin_choice": 2, "cell": {"a": 11.114, "c": 8.095}, "sites": [["Cu", "8g", 0.1366, 0.7265, 0.1103], ["C", "8g", 0.0583, 0.3455, 0.5996], ["C", "8g", 0.0853, 0.1152, 0.7409], ["H", "8g", -0.006, 0.4013, 0.5323], ["H", "8g", 0.047, 0.4632, 0.8116], ["H", "8g", 0.124, 0.3134, 0.5094], ["H", "8g", 0.1425, 0.1637, 0.828], ["S", "8g", 0.0309, 0.7832, 0.3347], ["I", "8g", 0.0206, 0.7636, 0.8365]], "relaxed_in": "r²SCAN+rVV10", "starting_structure": "a measured one from the Crystallography Open Database"}, "ground_state": {"method": "r²SCAN+rVV10", "program": "our DFT code", "energy_above_hull_meV_per_atom": 51, "magnetic_order": "none"}, "notes_on_the_results": {"notes": ["Part of C 2p lies far down, among the s bands, which pull its lower mark down to −11.2 eV, and can pull its centre too, which comes out at −6.71 eV, so neither is given as a value.", "Part of S 3p lies far down, among the s bands, which pull its lower mark down to −8.8 eV, and can pull its centre too, which comes out at −4.32 eV, so neither is given as a value.", "The rest of the states lies in shells that aren't named, such as most elements' outer s, or in no orbital, as between the atoms. At the conduction-band bottom it is so large that the named shells are a poor description. Most metals' empty p shells aren't projected on, so their neighbours' counts and shares take in part of that weight.", "The remaining notes are on the crystal's structure and ground state.", "Its volume ends 5% smaller than in the measured structure from which it began. The calculation leaves out thermal and zero-point expansion."]}, "run_times": {"this_property": ["Our DFT code, r²SCAN+rVV10 single point with density of states (72 atoms, 3×3×3 k-mesh, 175-point k-mesh for the density of states): 2.8 min on 16 vCPUs (Intel Xeon)."]}}